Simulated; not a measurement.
{"formula": "Ca3Mn2Ir2O12", "space_group": "P1", "property": "band gap", "method": {"name": "HSE06, without phonons or spin–orbit coupling", "program": "dft"}, "notes": ["HSE06 exaggerates a metal's splitting of the spins, and can make a half-metal of one that really has no such gap, or no moments.", "The calculation keeps the crystal's symmetry, so it could miss a gap that needs orbitals or charges to order, or atoms to pair.", "Spin–orbit coupling, which is left out, can open a gap in a partly filled 4d or 5d shell.", "An atomic sphere holds only a third to three quarters of a 4d or 5d ion's spin.", "The remaining notes are on the crystal's structure and ground state.", "The magnetic orders were compared without spin–orbit coupling, which is strong on Ir, and can change which is lowest.", "r²SCAN+U can choose the wrong magnetic order, or give one to a crystal that really has none."], "caution": "Some of these results are doubtful; see the notes after them.", "structure": {"cell": {"a": 5.271, "b": 5.383, "c": 7.545, "alpha": 90.12, "beta": 90.05, "gamma": 90.74}, "sites": [["Ca", "1a", 0, 0, 0], ["Ca", "1a", 0.0189, 0.9004, 0.4986], ["Ca", "1a", 0.4944, 0.3981, 0.4998], ["Mn", "1a", 0.0066, 0.4501, 0.2419], ["Mn", "1a", 0.5117, 0.9423, 0.7553], ["Ir", "1a", 0.0078, 0.4506, 0.7566], ["Ir", "1a", 0.5113, 0.944, 0.2416], ["O", "1a", 0.1012, 0.4373, 0.9993], ["O", "1a", 0.2124, 0.1542, 0.7095], ["O", "1a", 0.2132, 0.1528, 0.288], ["O", "1a", 0.2992, 0.6632, 0.6948], ["O", "1a", 0.298, 0.6588, 0.3026], ["O", "1a", 0.4248, 0.9112, -0.0018], ["O", "1a", 0.59, 0.9748, 0.4984], ["O", "1a", 0.715, 0.2432, 0.201], ["O", "1a", 0.7151, 0.24, 0.7974], ["O", "1a", 0.8191, 0.7543, 0.2168], ["O", "1a", 0.82, 0.7574, 0.7812], ["O", "1a", 0.9229, 0.4605, 0.4996]], "relaxed_in": "r²SCAN+U (U = 1.7 eV on Mn)", "starting_structure": "a calculated one from the Materials Project"}, "values": {"band_gap_eV": 0.0, "gap_of_one_spin_eV": 3.04, "sizes_of_the_largest_moments_within_atomic_spheres_μB": {"Mn": 2.93, "Ir": 0.89, "O": 0.28}}, "ground_state": {"method": "r²SCAN+U", "program": "dft", "energy_above_hull_meV_per_atom": 101, "band_gap_eV": 0.0, "band_gap_with_spin_orbit_eV": 0.0, "magnetic_order": "ferrimagnetic"}, "notes_on_the_results": {"notes": ["It is a half-metal in HSE06: the minority spin has a gap of 3.04 eV, with the Fermi level about 0.9 eV above the gap's lower edge.", "In r²SCAN+U it is a half-metal too.", "The remaining notes are on the crystal's structure and ground state.", "The crystal comes out as a metal with its U, which suits insulators: a U favours moments, and an order of charges or orbitals that would open a gap can be missed."], "on_the_method": {"known_error": "In our tests HSE06 and r²SCAN disagreed on which magnets are half-metals, as on Co₂MnSi and Co₂FeSi, and we have no test of one spin's gap against measurement."}}, "run_times": {"this_property": ["HSE06 single point with band energies, 2 runs (19 atoms, 75 k-points, bands at 10 k-points, spin-polarised): 14 to 26 min each on 16 vCPUs.", "PBEsol+U single point, 6 runs (19 atoms, 12 k-points, spin-polarised): 28 to 43 s each on 4 vCPUs (Intel Xeon), summing to 3.7 min.", "PBEsol+U search for the lowest filling of the orbitals (19 atoms, 12 k-points, spin-polarised, light settings): 1.8 min on 4 vCPUs (Intel Xeon).", "Together these used 11 vCPU-hours."]}}